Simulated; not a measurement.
{"formula": "Bi4SiSe7", "space_group": "P-3m1", "property": "Seebeck coefficient against doping and temperature", "of": {"carriers": "electrons"}, "method": {"name": "Boltzmann equation at a constant relaxation time, on r²SCAN's bands with spin–orbit coupling and without rVV10", "program": "The DFT code and BoltzTraP2 26.3.1", "known_error": "In our tests on six undoped semimetals at 300 K, it had the wrong sign in four, and missed the measured coefficients by 9 to 177 μV/K. In later tests with the DFT code on ScAs and WSi₂, whose bands overlap by over 1 eV, it had the right signs, and missed their small coefficients by up to 7 μV/K. In our tests on 18 doped crystals with gaps under 1 eV in r²SCAN, it missed 76 measured coefficients by 24 μV/K in the median, and nine in ten by under 100. Our checks add no k-points between the lines that a note describes, so a value can occasionally be off by several times what they show, above all where many bands cross near an edge, as in a supercell."}, "notes": ["The undoped values hang on the gap, and the coefficient above all on the assumption that electrons and holes have the same relaxation time.", "Each mass is that of one parabolic band with as many electrons and the same conductivity or Seebeck coefficient. Those are of the electrons alone, and count the undoped crystal's own among them.", "While one sign of carrier conducts, the coefficient depends on how the relaxation time changes with energy, and not on its length. The second set of values has scattering in proportion to the density of states, which in doped crystals missed measurements by more, nearly always falling short, and sometimes had the wrong sign.", "Doping only moves the Fermi level in the static crystal's bands, which is crude at 10²¹ per cm³. Phonon drag and polarons are left out, and whether the crystal can be so doped or so heated isn't calculated.", "The remaining notes are on the crystal's structure and ground state.", "The ground state's two gaps alone don't show whether spin–orbit coupling has inverted the bands.", "Without spin–orbit coupling, the gap in r²SCAN+rVV10 of a compound of Pb, Bi or Po can be far wider than the real one, as it is in PbTe and Bi₂Te₃.", "With spin–orbit coupling a gap in r²SCAN+rVV10 is usually too narrow, unless the bands are inverted, so it needn't be nearer the real one than the gap without."], "caution": "Some of these results are doubtful; see the notes after them.", "structure": {"cell": {"a": 4.093, "c": 22.798}, "sites": [["Bi", "2d", "1/3", "2/3", 0.152], ["Bi", "2d", "1/3", "2/3", 0.4143], ["Si", "1a", 0, 0, 0], ["Se", "1b", 0, 0, 0.5], ["Se", "2c", 0, 0, 0.2214], ["Se", "2d", "1/3", "2/3", 0.655], ["Se", "2d", "1/3", "2/3", 0.9355]], "relaxed_in": "r²SCAN+rVV10", "starting_structure": "a calculated one from the Alexandria database"}, "values": {"net_doping_per_cm3": [1e+18, 1e+19, 1e+20, 1e+21], "seebeck_coefficient_microvolt_per_K": {"300 K": [-160, -116, -47, null], "600 K": [-86, -111, -94, null], "900 K": [-86, -94, -118, null]}, "seebeck_coefficient_with_scattering_by_density_of_states_microvolt_per_K": {"300 K": [-143, -43, 13, null], "600 K": [-87, -72, -9, null], "900 K": [-68, -65, -36, null]}, "seebeck_coefficient_by_axis_microvolt_per_K": {"a": {"300 K": [-175, -121, -48, null], "600 K": [-103, -123, -95, null], "900 K": [-99, -105, -119, null]}, "c": {"300 K": [-34, -48, -19, null], "600 K": [137, null, -50, null], "900 K": [132, null, -61, null]}}, "conductivity_over_relaxation_time_1e18_per_ohm_m_s": {"300 K": [0.28, 1.3, 6.7, null], "600 K": [1.6, 1.9, 6.2, null], "900 K": [3.7, 3.8, 6.4, null]}, "conductivity_over_relaxation_time_by_axis_1e18_per_ohm_m_s": {"a": {"300 K": [0.37, 1.7, 9.8, null], "600 K": [2.2, 2.7, 9.1, null], "900 K": [5.2, 5.5, 9.3, null]}, "c": {"300 K": [0.092, 0.26, 0.46, null], "600 K": [0.34, 0.32, 0.43, null], "900 K": [0.6, 0.58, 0.57, null]}}, "undoped_seebeck_coefficient_microvolt_per_K": {"300 K": -110, "600 K": -82, "900 K": -85}, "undoped_seebeck_coefficient_with_scattering_by_density_of_states_microvolt_per_K": {"300 K": -172, "600 K": -89, "900 K": -69}, "undoped_seebeck_coefficient_by_axis_microvolt_per_K": {"a": {"300 K": -136, "600 K": -99, "900 K": -98}, "c": {"300 K": 68, "600 K": 143, "900 K": 133}}, "undoped_conductivity_over_relaxation_time_1e18_per_ohm_m_s": {"300 K": 0.21, "600 K": 1.6, "900 K": 3.7}, "undoped_conductivity_over_relaxation_time_by_axis_1e18_per_ohm_m_s": {"a": {"300 K": 0.27, "600 K": 2.2, "900 K": 5.2}, "c": {"300 K": 0.08, "600 K": 0.34, "900 K": 0.61}}, "undoped_carriers_of_each_sign_per_cm3": {"300 K": 1.1e+18, "600 K": 1.4e+19, "900 K": 4.7e+19}, "fermi_level_above_the_conduction_band_bottom_eV": {"300 K": [0.01, 0.08, 0.25, null], "600 K": [0.06, 0.08, 0.23, null], "900 K": [0.11, 0.12, 0.21, null]}, "conductivity_mass_in_electron_masses": {"300 K": [0.18, 0.23, 0.42, null], "600 K": [0.3, 0.31, 0.46, null], "900 K": [0.43, 0.44, 0.51, null]}, "seebeck_mass_in_electron_masses": {"300 K": [0.17, 0.2, 0.34, null], "600 K": [0.26, 0.27, 0.37, null], "900 K": [0.35, 0.36, 0.41, null]}, "highest_power_factor_over_relaxation_time_1e10_W_per_m_K2_s": {"300 K": 1.7, "600 K": 5.5, "900 K": 15}, "doping_at_that_power_factor_per_cm3": {"300 K": 1e+19, "600 K": 1e+20, "900 K": 6e+20}, "seebeck_coefficient_at_that_power_factor_microvolt_per_K": {"300 K": -106, "600 K": -85, "900 K": -83}, "with_a_coefficient_of_at_least_100_microvolt_per_K": {"highest_power_factor_over_relaxation_time_1e10_W_per_m_K2_s": {"600 K": 5.4, "900 K": 11}, "doping_at_that_power_factor_per_cm3": {"600 K": 8e+19, "900 K": 2e+20}, "seebeck_coefficient_at_that_power_factor_microvolt_per_K": {"600 K": -101, "900 K": -101}}, "gap_of_these_bands_eV": 0.12}, "ground_state": {"method": "r²SCAN+rVV10", "program": "dft", "energy_above_hull_meV_per_atom": 112, "magnetic_order": "none"}, "notes_on_the_results": {"notes": ["The undoped crystal's own electrons and holes change the coefficient by 10 μV/K or more up to 10¹⁸ per cm³ at 300 K, up to 10¹⁹ at 600 K and up to 10²⁰ at 900 K, and the second set's often at heavier doping and lower temperature too. Those values hang on the gap, and on giving electrons and holes the same relaxation time. r²SCAN usually makes a gap too narrow. HSE06 gives these bands a gap of 0.22 eV.", "The bands have a gap of 0.12 eV, against a gap of 0.62 eV without spin–orbit coupling. A narrow gap or an overlap can change much with the method, and these results with it.", "The sums count the calculated bands' states within 1.2 eV of the band edges, with BoltzTraP2's limit on the Fermi function's argument (fd._FD_XMAX) set to 60. For the second set, our script finds the mean squared velocity at each energy in bins of 0.005 meV, on up to eight randomly shifted k-meshes.", "BoltzTraP2 interpolated the bands from 801 k-points that symmetry leaves distinct, and misses further points near the edges by about 1 meV. The crystal's lattice planes lie up to 22.8 Å apart, so each k-point near a band edge was put on a line of 16 across the zone, at right angles to those planes. As a check, the sums were repeated with lines of half as many, and with a Fourier series that is smoother from one line to the next, and on a coarser mesh of the interpolated bands, each time with other random shifts. That changes the given tables of Seebeck coefficients and conductivities by 5% or less, with a coefficient's size taken as at least 86 μV/K and at most 500. Any that it changes by over 5%, or doesn't give, is null, as is an axis's coefficient wherever its conductivity is. So is any mass or power factor that rests on one, or itself changes by over 10%, or whose best doping isn't settled.", "A Seebeck coefficient is also null where the Fermi level would lie over 0.5 eV beyond the gap, which wasn't calculated.", "The values without an axis are for grains of all orientations side by side. It can conduct under 5% as well along c as it does at best, so the coefficient there is of little use, and a few carriers of the other sign can set it.", "The highest power factor is sought among the dopings of 10¹⁷ to 10²¹ per cm³ that give the coefficient the carriers' own sign, and leave the Fermi level within 0.5 eV of the gap. At 900 K it is still rising at one of those limits. At 600 and 900 K its coefficient is under 100 μV/K in size, so the carriers' own conduction of heat would leave a poor thermoelectric."]}, "run_times": {"this_property": ["r²SCAN single point, 2 runs (12 atoms): 6 s (36 k-points) and 10 s (144 k-points) on 4 vCPUs (AMD EPYC).", "r²SCAN single point with band energies (12 atoms, 144 k-points, bands at 72 k-points): 12 s on 16 vCPUs (AMD EPYC).", "r²SCAN single point with band energies, 2 runs (12 atoms, 144 k-points): 12 s (bands at 12 k-points) and 13 s (bands at 20 k-points) on 4 vCPUs (AMD EPYC).", "r²SCAN+SOC single point with band energies, 4 runs (12 atoms, 98 k-points): from 14 s (bands at 3 k-points) to 47 s (bands at 86 k-points) on 16 vCPUs (AMD EPYC), summing to 1.8 min.", "r²SCAN+SOC single point with band energies, 4 runs (12 atoms, 98 k-points): from 61 s to 4.7 min (both of those: bands at 175 k-points) on 16 vCPUs (Intel Xeon), summing to 11 min.", "BoltzTraP2, band interpolation and Boltzmann transport, 4 runs (12 atoms, 9 bands): from 25 s (405 irreducible k-points) to 59 s (801 irreducible k-points) on 4 vCPUs (AMD EPYC), summing to 2.7 min.", "Together these used 3.6 vCPU-hours."]}}